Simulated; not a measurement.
{"formula": "CaI2", "space_group": "P-3m1", "property": "an insulator's quasiparticle gap, with spin–orbit coupling", "method": {"name": "G₀W₀ with spin–orbit coupling, starting from the crystal as relaxed in r²SCAN+rVV10", "program": "dft", "run_in": "G₀W₀ with spin–orbit coupling", "as_run": ["G₀W₀ from r²SCAN, by the DFT code, on the structure that r²SCAN+rVV10 relaxed in the DFT code, with the screening's full dependence on frequency and without phonons. Each band edge is then moved as spin–orbit coupling moves it in r²SCAN."], "by_quantity": ["band gap, least direct gap: G₀W₀ from r²SCAN, plus r²SCAN's shift by spin–orbit coupling"], "in_general": "One step of many-body perturbation theory corrects the band edges, usually r²SCAN's. With elements beyond Ni, each then moves as spin–orbit coupling moves it in r²SCAN. Excitons and phonons are left out. On 23 heavy-atom crystals it missed measured gaps by 0.2 eV on average and 0.9 at worst, mostly too wide. Beyond those, CsF's was 0.8 too narrow. Copper's filled d levels make gaps about 1 eV too narrow, probably partly because our basis is incomplete. The DFT code calculates the quasiparticle levels, and r²SCAN's with and without the coupling. Our own scripts extrapolate the first in plane waves and k-points, interpolate them onto the crystal's denser bands, and add the coupling's effect.", "caveats": ["No parameter was fitted to measurement, but r²SCAN is G₀W₀'s usual start here because it came nearest to measured gaps in tests, which may have included this crystal."]}, "notes": ["G₀W₀ from r²SCAN, by the DFT code, on the structure that r²SCAN+rVV10 relaxed in the DFT code, with the screening's full dependence on frequency and without phonons. Each band edge is then moved as spin–orbit coupling moves it in r²SCAN."], "structure": {"cell": {"a": 4.468, "c": 6.973}, "sites": [["Ca", "1a", 0, 0, 0], ["I", "2d", "1/3", "2/3", 0.2541]], "relaxed_in": "r²SCAN+rVV10", "starting_structure": "a calculated one from the Materials Project"}, "values": {"band_gap_by_G₀W₀_plus_r²SCAN's_shift_by_spin–orbit_coupling_in_eV": 5.8, "least_direct_gap_by_G₀W₀_plus_r²SCAN's_shift_by_spin–orbit_coupling_in_eV": 6.39, "excess_of_the_least_direct_gap_over_the_band_gap_by_G₀W₀_plus_r²SCAN's_shift_by_spin–orbit_coupling_in_eV": 0.59}, "notes_on_the_results": {"notes": ["Band gap in G₀W₀, with spin–orbit coupling: 5.80 eV, indirect, from Γ to M. The least direct gap is 6.39 eV, at Γ. Without the coupling the band gap is 6.08 eV. The steps and the error that follow are of that gap.", "In r²SCAN without rVV10, G₀W₀'s two edge states lie 3.94 eV apart. With bare exact exchange in place of r²SCAN's exchange and correlation they would lie 11.3 eV apart, so screening takes back 5.2 eV. The quasiparticles' weights Z are 0.81 at the top and 0.82 at the bottom.", "Convergence: 64 k-points, with the screening and the empty bands cut off at 100 eV, give an unconverged 6.02 eV. Extrapolating the mesh, from 32 and 64 points, changes that by −0.01 eV. Extrapolating the basis, by runs with harder PAW files and cutoffs of up to 260 eV on a coarser mesh, and by a remainder that is fitted to higher cutoffs in small cells, changes it by +0.06 eV. The numerical error is about ±0.06 eV, mostly from the basis."], "on_the_method": {"caveats": ["The numerical error is about ±0.06 eV, mostly from the basis."], "uncertainty_of_the_calculation": {"band gap": "0.06 eV"}}}, "run_times": {"this_calculation": ["G₀W₀@r²SCAN quasiparticle energies with their ground state, 6 runs (3 atoms): from 9 s (2×2×2 k-mesh, 296 bands, 100 eV screening cutoff) to 3.1 min (2×2×2 k-mesh, 1,170 bands, 260 eV screening cutoff) on 4 vCPUs, summing to 7.6 min.", "r²SCAN+rVV10 single point with band energies, 2 runs (3 atoms, 100 k-points): 4 s (bands at 1 k-point) and 5 s (bands at 9 k-points) on 4 vCPUs (Intel Xeon).", "r²SCAN single point, 2 runs (3 atoms): 3 s (100 k-points) and 3 s (450 k-points) on 4 vCPUs.", "r²SCAN single point with band energies, 3 runs (3 atoms, 100 k-points): from 3 s (bands at 69 k-points) to 4 s (bands at 34 k-points) on 4 vCPUs, summing to 10 s.", "r²SCAN+SOC single point with band energies (3 atoms, 100 k-points, with a search for the band edges over many further k-points): 13 s on 16 vCPUs (AMD EPYC).", "Together these used 36 vCPU-minutes."]}}